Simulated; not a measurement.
{"material": "amorphous SiO₂/largely crystalline HfO₂ with an oxide layer of 75% Sn and 25% Mg", "family": "dipole layers between amorphous silica and largely crystalline hafnia", "design": {"dopant": "Sn", "codopant": "Mg", "share": 25}, "added_cations_1e14_per_cm2": {"Mg": 1.81, "Sn": 5.44}, "method": "Learned potentials made this structure. NEP89 quenched the two films, and PET-MAD relaxed them, and then, with every mass set to 25 u, melted the middle of the stack at 5000 K, held it at 3200 K for 4.5 ps, cooled it to 1400 K in 9 ps and then to 100 K, and relaxed it. r²SCAN at 500 eV (PAW, Γ point, dipole correction) then relaxed it for up to 12 steps, towards 0.12 eV/Å. Atoms tagged 0 stayed where the potentials put them, and those tagged 2 moved as one body. The undoped stacks' and crystalline oxides' values were calculated beforehand in the DFT code, with the same PAW files. A threshold shift is the vacuum step of a blank, which is the same stack with a layer of HfO₂, less this stack's.", "check_against_measurements": "This method missed its check: for six elements, differences between mean shifts were 0.32 V off, where 0.25 was allowed and predicting no change gives 0.44. That supports a large change's direction, and not its size. The other quantities are unchecked. No measured shift was compared for Sn.", "limits": "There is no silicon channel, gate metal or fixed charge, and the layer was put at the interface by hand. The potentials have no explicit long-range electrostatics. PET-MAD's energies favour large dipoles more than r²SCAN's do, so it probably exaggerates differences between layers. The slab's free faces can set its gap. The melt's height is fixed by an assumed volume for each oxide, which the added thickness mostly repeats.", "note": "This is one small glass. Its step scatters from glass to glass by 0.6 to 1.2 V, depending on the layer, so only the mean of many is a prediction. A state's shares are as the DFT code divides it among the atoms, and another division would give other shares.", "zero_of_the_shifts": "The blank only adds HfO₂ to HfO₂, which should shift nothing, yet its vacuum step lies 0.26 ± 0.05 V from that of the stack with no layer, for an unknown cause. So the zero of these shifts is unsure by about that much, and those from the blank were mostly more negative than the measured ones. This layer's mean shift is negative from the blank and positive from the stack with no layer, so the calculation doesn't show which way it moves a threshold.", "threshold_shift_of_all_cells_V": {"mean": -0.098, "standard_error": 0.077, "cells": 116, "mean_from_the_stack_with_no_layer": 0.179}, "r2SCAN": {"vacuum_step_hafnia_less_silica_eV": -2.605, "slab_gap_eV": 1.37, "highest_filled_state_shares": {"Si": 0.03, "O": 0.95, "Hf": 0.0, "Mg": 0.01, "Sn": 0.0}, "lowest_empty_state_shares": {"Si": 0.01, "O": 0.53, "Hf": 0.05, "Mg": 0.0, "Sn": 0.41}, "threshold_shift_V": 1.644, "largest_force_left_eV_per_angstrom": 0.433, "dopants": {"Mg": {"effective_coordination_number": 4.39, "oxygen_bond_angstrom": 2.094, "share_of_its_oxygens_on_Si": 0.33, "share_of_its_oxygens_on_Hf": 0.78}, "Sn": {"effective_coordination_number": 4.93, "oxygen_bond_angstrom": 2.05, "share_of_its_oxygens_on_Si": 0.41, "share_of_its_oxygens_on_Hf": 0.7}}, "Si_O_Si_bridges": 38, "oxygens_on_one_Si": 20, "O_O_bonds": 0}, "structure_from_the_learned_potentials": {"cell_angstrom": [10.5, 10.5, 29.0], "elements": "Si O Si O O Si Si O Si O O O O Si O Si O O O O Si O Si O O Si Si Si O O O O Si O O Si O O O Si O O O Si O Si O O O O O O O Si Si O O O O O O O Si Si Si O Si O O Si O O Hf Hf Hf Hf Hf O O O Hf Hf O Hf Hf O O O O O O Hf O O O O O O Hf Hf O Hf O O O O O O Hf O O O Hf O Hf O Hf Hf O O O O O Hf O Hf O O O O O Hf Hf O Hf Hf O O O O O O O O O O O O Mg Sn O O O O O O Mg Sn O O O Sn Sn Sn O Sn", "tags": "1111001010010000000001011110000101010010101000101011001100011111111100112221222221112211211212121111121211121212221211212212121212211221211121221111111111111111111111", "positions_angstrom": [[7.327, 4.797, 9.165], [9.531, 5.134, 12.464], [0.998, 2.009, 11.1], [3.213, 0.572, 12.37], [0.617, 8.298, 5.793], [5.634, 7.336, 8.473], [8.27, 5.224, 13.487], [6.863, 6.361, 8.923], [1.909, 0.642, 13.394], [8.092, 10.269, 7.869], [0.619, 5.64, 5.928], [6.848, 7.753, 15.581], [3.835, 1.949, 5.302], [0.667, 4.243, 6.758], [4.625, 6.351, 7.647], [8.202, 0.136, 6.274], [4.425, 3.103, 7.544], [7.179, 9.641, 5.463], [0.771, 4.534, 8.357], [8.822, 2.155, 8.503], [4.677, 1.736, 8.382], [6.502, 3.834, 10.176], [8.435, 2.931, 7.136], [1.198, 1.028, 9.831], [8.096, 9.35, 13.583], [7.065, 8.127, 13.956], [3.754, 1.831, 11.442], [1.352, 7.004, 6.389], [7.817, 1.752, 6.152], [5.42, 7.312, 5.301], [9.778, 3.491, 6.436], [10.146, 9.519, 10.423], [3.579, 0.453, 5.945], [10.371, 3.165, 10.963], [2.006, 3.444, 6.326], [5.141, 9.965, 16.396], [9.753, 10.49, 5.794], [1.272, 7.04, 8.022], [1.88, 9.689, 14.144], [5.799, 8.831, 5.867], [4.021, 1.634, 9.856], [2.869, 7.014, 5.84], [2.402, 2.776, 11.448], [7.788, 0.97, 8.917], [6.238, 1.427, 8.706], [0.658, 9.84, 6.29], [8.775, 4.915, 9.856], [2.009, 0.063, 5.736], [0.531, 5.823, 10.521], [0.725, 9.852, 7.899], [7.196, 2.504, 18.33], [1.951, 1.904, 14.4], [3.978, 0.544, 7.523], [3.627, 3.347, 6.148], [3.265, 7.775, 10.363], [7.847, 0.887, 10.539], [5.976, 8.555, 7.46], [4.214, 4.76, 5.549], [7.401, 4.099, 7.659], [2.264, 8.981, 9.861], [4.79, 7.947, 9.729], [5.108, 2.295, 12.167], [9.928, 4.741, 10.959], [1.385, 5.887, 9.162], [7.902, 1.052, 18.831], [7.199, 4.109, 13.05], [0.915, 9.9, 9.542], [3.262, 7.753, 11.977], [4.566, 9.791, 5.384], [4.319, 6.324, 6.044], [0.601, 0.976, 12.363], [2.83, 6.283, 9.786], [6.873, 4.472, 22.167], [9.46, 2.719, 23.266], [4.21, 9.721, 23.258], [8.089, 3.934, 16.889], [9.462, 9.719, 23.263], [8.314, 0.972, 23.691], [5.464, 6.22, 21.683], [2.742, 6.221, 21.878], [1.626, 4.472, 22.17], [2.742, 4.563, 18.434], [4.127, 3.059, 17.883], [2.885, 1.196, 18.287], [9.46, 6.218, 23.265], [5.504, 4.475, 23.642], [9.302, 8.448, 16.199], [4.042, 7.804, 19.88], [0.254, 7.974, 23.632], [9.439, 4.375, 19.69], [6.609, 4.573, 20.049], [1.627, 7.972, 22.162], [1.622, 2.889, 18.054], [8.312, 4.472, 23.694], [4.352, 1.168, 19.748], [0.253, 4.467, 23.64], [4.143, 4.597, 19.846], [1.471, 1.051, 19.932], [3.687, 8.069, 13.895], [8.025, 0.694, 14.776], [6.771, 0.701, 19.977], [6.876, 7.967, 22.164], [6.258, 10.442, 15.333], [2.739, 2.724, 21.882], [9.705, 2.762, 17.307], [4.134, 8.804, 15.865], [1.178, 7.447, 15.357], [0.215, 2.714, 21.684], [5.426, 2.937, 19.531], [7.994, 6.218, 21.872], [6.538, 8.061, 20.101], [5.461, 2.73, 21.682], [6.877, 0.972, 22.164], [2.739, 9.722, 21.87], [0.552, 9.386, 15.935], [5.503, 0.973, 23.631], [2.503, 7.883, 18.48], [5.078, 9.63, 19.65], [8.313, 7.965, 23.691], [1.468, 4.477, 20.035], [7.989, 2.724, 21.877], [3.063, 7.976, 23.689], [6.62, 6.741, 17.91], [4.21, 2.723, 23.268], [5.563, 8.436, 13.414], [1.624, 0.972, 22.164], [7.458, 2.463, 15.612], [3.063, 0.97, 23.689], [0.927, 8.968, 17.837], [0.212, 9.723, 21.678], [5.504, 7.972, 23.635], [5.468, 6.319, 19.595], [0.093, 2.758, 19.482], [3.063, 4.475, 23.699], [4.212, 6.222, 23.268], [10.267, 6.166, 19.45], [5.462, 9.718, 21.675], [9.333, 1.146, 19.595], [4.419, 0.861, 16.79], [4.153, 6.348, 14.734], [0.219, 6.217, 21.685], [3.96, 6.267, 17.796], [0.253, 0.967, 23.638], [7.986, 9.719, 21.882], [9.976, 0.66, 15.256], [8.882, 4.989, 15.023], [9.28, 5.656, 17.462], [1.527, 0.642, 16.81], [9.063, 10.368, 11.823], [5.391, 6.463, 16.259], [8.159, 10.419, 17.707], [8.092, 1.445, 12.956], [3.33, 9.717, 18.535], [9.206, 7.907, 19.161], [6.146, 4.587, 16.456], [1.308, 6.115, 17.997], [0.049, 9.636, 19.615], [0.146, 5.919, 16.02], [5.873, 9.319, 17.751], [7.646, 6.717, 13.358], [1.18, 4.256, 15.765], [6.997, 2.606, 11.726], [0.721, 2.291, 15.972], [5.137, 2.747, 15.598], [1.3, 7.809, 20.069], [7.904, 8.338, 17.626]]}, "structure_after_r2SCAN": {"cell_angstrom": [10.5, 10.5, 29.0], "elements": "Si O Si O O Si Si O Si O O O O Si O Si O O O O Si O Si O O Si Si Si O O O O Si O O Si O O O Si O O O Si O Si O O O O O O O Si Si O O O O O O O Si Si Si O Si O O Si O O Hf Hf Hf Hf Hf O O O Hf Hf O Hf Hf O O O O O O Hf O O O O O O Hf Hf O Hf O O O O O O Hf O O O Hf O Hf O Hf Hf O O O O O Hf O Hf O O O O O Hf Hf O Hf Hf O O O O O O O O O O O O Mg Sn O O O O O O Mg Sn O O O Sn Sn Sn O Sn", "tags": "1111001010010000000001011110000101010010101000101011001100011111111100112221222221112211211212121111121211121212221211212212121212211221211121221111111111111111111111", "positions_angstrom": [[7.33, 4.803, 9.148], [9.626, 5.123, 12.421], [1.067, 2.06, 10.989], [3.307, 0.574, 12.257], [0.617, 8.298, 5.793], [5.634, 7.336, 8.473], [8.312, 5.202, 13.35], [6.863, 6.361, 8.923], [2.002, 0.737, 13.22], [8.092, 10.269, 7.869], [0.619, 5.64, 5.928], [6.875, 7.783, 15.345], [3.835, 1.949, 5.302], [0.667, 4.243, 6.758], [4.625, 6.351, 7.647], [8.202, 0.136, 6.274], [4.425, 3.103, 7.544], [7.179, 9.641, 5.463], [0.771, 4.534, 8.357], [8.822, 2.155, 8.503], [4.677, 1.736, 8.382], [6.536, 3.835, 10.183], [8.435, 2.931, 7.136], [1.265, 1.051, 9.755], [8.055, 9.305, 13.288], [7.029, 8.103, 13.678], [3.826, 1.891, 11.409], [1.352, 7.004, 6.389], [7.817, 1.752, 6.152], [5.42, 7.312, 5.301], [9.778, 3.491, 6.436], [10.22, 9.535, 10.418], [3.579, 0.453, 5.945], [10.428, 3.196, 10.869], [2.006, 3.444, 6.326], [5.132, 9.978, 16.098], [9.753, 10.49, 5.794], [1.272, 7.04, 8.022], [1.931, 9.794, 13.981], [5.799, 8.831, 5.867], [4.053, 1.654, 9.852], [2.869, 7.014, 5.84], [2.462, 2.818, 11.402], [7.788, 0.97, 8.917], [6.238, 1.427, 8.706], [0.658, 9.84, 6.29], [8.784, 4.946, 9.835], [2.009, 0.063, 5.736], [0.556, 5.874, 10.494], [0.725, 9.852, 7.899], [7.013, 2.651, 17.986], [2.134, 2.022, 14.205], [3.978, 0.544, 7.523], [3.627, 3.347, 6.148], [3.262, 7.757, 10.267], [7.839, 0.885, 10.534], [5.976, 8.555, 7.46], [4.214, 4.76, 5.549], [7.401, 4.099, 7.659], [2.312, 8.994, 9.793], [4.812, 7.941, 9.746], [5.157, 2.332, 12.191], [9.974, 4.761, 10.876], [1.406, 5.878, 9.128], [7.81, 1.219, 18.515], [7.274, 4.055, 13.01], [0.963, 9.915, 9.505], [3.157, 7.707, 11.887], [4.566, 9.791, 5.384], [4.319, 6.324, 6.044], [0.679, 1.057, 12.271], [2.865, 6.249, 9.728], [6.834, 4.639, 21.84], [9.421, 2.886, 22.939], [4.171, 9.888, 22.932], [8.354, 4.361, 16.925], [9.423, 9.886, 22.936], [8.274, 1.14, 23.364], [5.425, 6.387, 21.356], [2.703, 6.388, 21.551], [1.587, 4.639, 21.843], [2.686, 4.738, 18.038], [4.224, 3.258, 17.432], [2.811, 1.301, 18.044], [9.42, 6.385, 22.938], [5.465, 4.642, 23.315], [9.154, 9.023, 15.772], [4.026, 7.96, 19.554], [0.215, 8.141, 23.305], [9.279, 4.563, 18.927], [6.56, 4.726, 19.714], [1.588, 8.14, 21.835], [1.668, 3.024, 17.826], [8.273, 4.639, 23.367], [4.32, 1.359, 19.419], [0.214, 4.634, 23.313], [4.021, 4.712, 19.513], [1.383, 1.152, 19.576], [3.593, 8.101, 13.716], [8.118, 0.531, 14.637], [6.73, 0.816, 19.663], [6.836, 8.134, 21.837], [6.24, 10.424, 15.052], [2.7, 2.891, 21.555], [9.799, 3.019, 16.913], [4.012, 8.901, 15.696], [1.163, 7.606, 14.969], [0.176, 2.881, 21.357], [5.32, 3.156, 19.325], [7.955, 6.385, 21.545], [6.52, 8.209, 19.752], [5.422, 2.897, 21.356], [6.838, 1.139, 21.837], [2.7, 9.89, 21.544], [0.588, 9.579, 15.615], [5.464, 1.14, 23.304], [2.575, 8.036, 18.112], [5.08, 9.776, 19.352], [8.274, 8.132, 23.364], [1.313, 4.711, 19.658], [7.95, 2.891, 21.55], [3.024, 8.143, 23.362], [6.751, 6.715, 17.616], [4.171, 2.89, 22.941], [5.499, 8.373, 13.24], [1.585, 1.139, 21.837], [7.507, 2.375, 15.448], [3.024, 1.137, 23.363], [0.947, 9.065, 17.477], [0.173, 9.89, 21.351], [5.465, 8.139, 23.308], [5.467, 6.494, 19.278], [0.084, 2.959, 19.162], [3.024, 4.642, 23.372], [4.172, 6.39, 22.941], [10.315, 6.42, 19.083], [5.423, 9.885, 21.348], [9.224, 1.468, 19.229], [4.515, 0.978, 16.496], [4.076, 6.372, 14.6], [0.18, 6.384, 21.358], [4.051, 6.382, 17.506], [0.214, 1.134, 23.311], [7.947, 9.886, 21.555], [10.101, 0.864, 14.955], [9.003, 5.053, 14.899], [9.416, 6.158, 17.064], [1.554, 0.795, 16.54], [9.046, 10.326, 11.699], [5.454, 6.457, 15.964], [8.028, 10.629, 17.371], [8.167, 1.421, 12.914], [3.35, 9.878, 18.217], [9.218, 8.146, 18.817], [6.305, 4.601, 16.127], [1.384, 6.3, 17.633], [0.098, 9.744, 19.292], [0.302, 6.005, 15.608], [5.86, 9.342, 17.46], [7.633, 6.667, 13.198], [1.419, 4.39, 15.627], [7.036, 2.573, 11.672], [0.806, 2.426, 15.603], [5.718, 2.617, 16.163], [1.302, 7.95, 19.697], [7.9, 8.477, 17.266]]}, "run_times": ["melt and quench of 2 cells with the learned potential PET-MAD, 64 runs (166 atoms): 2,126 to 6,181 s each on 4 vCPUs (AMD EPYC, Intel Xeon).", "r²SCAN relaxation, 127 runs (166 atoms): 137 to 1,280 s each on 16 vCPUs (AMD EPYC, Intel Xeon).", "HSE06 single point, 4 runs (166 atoms): 487 to 764 s each on 16 vCPUs (AMD EPYC, Intel Xeon)."]}